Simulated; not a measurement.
{"series": "As on Mo's site in different crystals", "what_changes": "the host, in order of its band gap", "about": "These values are gathered from the members' own records, and the series may have further members that aren't given here. A pair of members is compared in the methods that have both. The methods disagree on it if two put it in opposite orders, each by more than any stated margin, and it's otherwise too close to tell if one is within that margin. Signs are counted likewise. A percentage is null where the mean size is within the margin. Agreement between methods doesn't show that they're right.", "quantities": [{"quantity": "the acceptor level, at which it turns negative, in eV above the valence-band top", "methods_and_checks": ["Each member is one guest atom in a supercell at one k-point, corrected for the cell's size, and usually by a larger cell in r²SCAN, which in narrow gaps has four. With VASP its structures were searched for in PBEsol and relaxed in r²SCAN, with rVV10 where that is named. The hybrids HSE06 and DD-RSH-CAM, in our DFT code, start mainly from those and from each other's, and r²SCAN's levels are set against HSE06's band edges, so the three aren't independent. Spin–orbit coupling is left out. Where an element has several sites, members may be on different ones. A value that isn't settled is left out, and the members' own records have further doubts. On 104 measured levels r²SCAN was 14% of the gap off on average, which passed our mark. It missed on 3d metals on a site and in Ge. On 105 measured levels HSE06 was 13% of the gap off on average, which passed our mark. It missed on 3d metals on a site, on interstitials and in Ge. On 98 measured levels DD-RSH-CAM was 16% of the gap off on average, which passed our mark. It missed on 3d metals on a site, on interstitials, in Ge, on single acceptors, on interstitial hydrogen and on 3d metals. The tests of the method as it's run here weren't blind: the calculation, and our rules for which values count, were refined after results on those cases had been seen, though nothing was fitted to them. In earlier blind tests against measurement, all three passed our mark on hydrogen and missed it on single donors, and r²SCAN passed it on 3d metals and missed it on single acceptors. A level in the gap is never negative, so the tally of signs says nothing here."], "members": [{"member": "MoTe2 (P6_3/mmc)", "r²SCAN+rVV10": 0.65, "HSE06": 0.6, "DD-RSH-CAM": 0.61}, {"member": "MoSe2 (P6_3/mmc)", "note": "At a charge of +1 the larger supercell gave no usable energy for its lowest state.", "r²SCAN+rVV10": 0.49, "HSE06": 0.43, "DD-RSH-CAM": 0.45}, {"member": "MoS2 (P6_3/mmc)", "r²SCAN+rVV10": 0.32, "HSE06": 0.18, "DD-RSH-CAM": 0.22}, {"member": "MoS2 (R3m)", "note": "A hydrogen-like model gives it in HSE06.", "r²SCAN+rVV10": 0.24, "HSE06": 0.08, "DD-RSH-CAM": 0.09}], "agreement": {"margin": 0.05, "all methods": {"on_each_member's_sign": {"agree": 4, "disagree": 0}, "on_each_pair's_order": {"agree": 6, "disagree": 0}}, "HSE06 against r²SCAN+rVV10": {"on_each_member's_sign": {"agree": 4, "disagree": 0}, "on_each_pair's_order": {"agree": 6, "disagree": 0}, "mean_difference": -0.103, "mean_absolute_difference_as_percent_of_the_mean_size": 24.1, "mean_absolute_difference_in_changes_between_members_as_percent_of_their_mean_size": 29.3}, "DD-RSH-CAM against r²SCAN+rVV10": {"on_each_member's_sign": {"agree": 4, "disagree": 0}, "on_each_pair's_order": {"agree": 6, "disagree": 0}, "mean_difference": -0.0825, "mean_absolute_difference_as_percent_of_the_mean_size": 19.4, "mean_absolute_difference_in_changes_between_members_as_percent_of_their_mean_size": 27.9}}}, {"quantity": "formation energy from the elements at 0 K, with the Fermi level in mid-gap, in eV", "methods_and_checks": ["The guest comes from its element at 0 K, and any atom that it replaces returns to its own, so no compound limits their chemical potentials. The Fermi level is in the middle of HSE06's gap, and each method has its own lowest charge there. The elements have r²SCAN's structures and magnetic orders in each method, but for weak moments and moves worth under 0.05 eV, and any change that r²SCAN found in a larger supercell is added in each. Unless it's noted otherwise, the r²SCAN and rev-vdW-DF2 values are VASP's, shifted by our DFT code's difference from it on single points in r²SCAN. The HSE06 value comes from the same code and supercells as its levels, with no dispersion forces. The rev-vdW-DF2 value comes from single points in VASP on r²SCAN's structures and spins, at each charge within 0.5 eV of the lowest in r²SCAN. HSE06's and rev-vdW-DF2's formation energies haven't been checked against measurements."], "members": [{"member": "MoTe2 (P6_3/mmc)", "note": "The charge in mid-gap is 0 in r²SCAN+rVV10, −1 in HSE06, −1 in rev-vdW-DF2. HSE06's value rests on elemental Mo, and a hybrid is poorly suited to a metal with partly filled d bands.", "r²SCAN+rVV10": 3.13, "HSE06": 3.23, "rev-vdW-DF2": 2.79}, {"member": "MoSe2 (P6_3/mmc)", "note": "At a charge of +1 the larger supercell gave no usable energy for its lowest state.", "r²SCAN+rVV10": 4.54, "rev-vdW-DF2": 4.14}, {"member": "MoS2 (P6_3/mmc)", "note": "HSE06's value rests on elemental Mo, and a hybrid is poorly suited to a metal with partly filled d bands.", "r²SCAN+rVV10": 5.3, "HSE06": 5.36, "rev-vdW-DF2": 4.86}, {"member": "MoS2 (R3m)", "note": "HSE06's value rests on elemental Mo, and a hybrid is poorly suited to a metal with partly filled d bands.", "r²SCAN+rVV10": 5.27, "HSE06": 5.3, "rev-vdW-DF2": 4.82}], "agreement": {"margin": 0.1, "all methods": {"on_each_member's_sign": {"agree": 4, "disagree": 0}, "on_each_pair's_order": {"agree": 5, "disagree": 0, "too_close_to_tell": 1}}, "rev-vdW-DF2 against r²SCAN+rVV10": {"on_each_member's_sign": {"agree": 4, "disagree": 0}, "on_each_pair's_order": {"agree": 5, "disagree": 0, "too_close_to_tell": 1}, "mean_difference": -0.407, "mean_absolute_difference_as_percent_of_the_mean_size": 8.9, "mean_absolute_difference_in_changes_between_members_as_percent_of_their_mean_size": 5.1}, "HSE06 against r²SCAN+rVV10": {"on_each_member's_sign": {"agree": 3, "disagree": 0}, "on_each_pair's_order": {"agree": 2, "disagree": 0, "too_close_to_tell": 1}, "mean_difference": 0.0633, "mean_absolute_difference_as_percent_of_the_mean_size": 1.4, "mean_absolute_difference_in_changes_between_members_as_percent_of_their_mean_size": 3.2}}}]}